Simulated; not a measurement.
{"formula": "Rb2KWF6", "space_group": "Fm-3m", "property": "band gap", "method": {"name": "HSE06, without phonons or spin–orbit coupling", "program": "dft", "known_error": "In our one test on a magnet of a 4d or 5d metal HSE06's gap was about 2 eV wider than the measured one, and in 44 magnetic insulators of 3d metals it missed by 0.7 eV on average."}, "notes": ["The least direct gap is taken within one spin.", "Excitations within a partly filled d shell can absorb light far below this gap.", "Spin–orbit coupling, which is left out, may change this gap.", "An atomic sphere holds only a third to three quarters of a 4d or 5d ion's spin.", "The remaining notes are on the crystal's structure and ground state.", "The gap in r²SCAN+U may be too narrow, but a U on Mo or W can also open a gap in a crystal that is really a metal.", "The magnetic orders were compared without spin–orbit coupling, which is strong on W, and can change which is lowest.", "r²SCAN+U can choose the wrong magnetic order, or give one to a crystal that really has none."], "caution": "The crystal's structure or ground state is in some doubt; see the notes after the results.", "values": {"band_gap_eV": 2.57, "gap_type": "indirect", "valence_top_at": "X", "conduction_bottom_at": "Γ", "least_direct_gap_eV": 2.7, "least_direct_gap_at": "Γ", "band_gap_with_spin_orbit_eV": null, "sizes_of_the_largest_moments_within_atomic_spheres_μB": {"W": 1.48}}, "structure": {"cell": {"a": 9.1}, "sites": [["Rb", "8c", 0.25, 0.25, 0.25], ["K", "4a", 0, 0, 0], ["W", "4b", 0.5, 0.5, 0.5], ["F", "24e", 0.2726, 0, 0]], "relaxed_in": "r²SCAN+U (U = 3 eV on W)", "starting_structure": "a calculated one from the Alexandria database"}, "ground_state": {"method": "r²SCAN+U", "program": "dft", "energy_above_hull_meV_per_atom": 10, "band_gap_eV": 2.89, "band_gap_with_spin_orbit_eV": 2.73, "magnetic_order": "ferromagnetic", "kind_of_order_is_decided_in_this_method": false}, "notes_on_the_results": {"notes": ["Both edges belong to the majority spin.", "HSE06 with spin–orbit coupling isn't set up here for magnets. The change that the coupling makes in r²SCAN+U would leave a gap of 2.41 eV, but what it does to this partly filled shell there needn't hold in HSE06.", "The remaining notes are on the crystal's structure and ground state.", "The lowest calculated mixture of competing phases rests on the fitted energy of W, with which that metal's compounds are usually off by 0.1 eV for each of its atoms, and seldom by over 0.3. Alloys and other metal-rich compounds of W are left out in r²SCAN+U, and one of them might lower the mixture.", "The magnetic order is undecided, since the lowest states are too close to rank with confidence.", "The gap depends on the order: in r²SCAN+U and on the same k-points, another state, with opposed spins and no net moment, has a gap that is 0.13 eV wider."]}, "run_times": {"this_property": ["HSE06 single point with band energies (10 atoms, 4×4×4 k-mesh, bands at 1 k-point, spin-polarised): 26 s on 16 vCPUs (Intel Xeon).", "PBEsol+U single point (10 atoms, 16 k-points, spin-polarised): 7 s on 4 vCPUs (Intel Xeon).", "HSE06 single point (10 atoms, 4×4×4 k-mesh, spin-polarised): 19 s on 16 vCPUs (Intel Xeon).", "Together these used 12 vCPU-minutes."]}}